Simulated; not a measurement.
{"film": "amorphous In–Ga–Zn oxide (In:Ga:Zn = 1:2:1)", "defect": "one added Cl", "series": "Added Cl atoms in amorphous In–Ga–Zn oxide (In:Ga:Zn = 1:2:1), from site to site", "method": "Plane-wave PAW DFT in our DFT code, at the one k-point (¼, ¼, ¼) and at the film's own fixed lattice. r²SCAN found the structures, with the middle of a smooth cutoff at 330 eV in the searches and then at 540 eV. HSE06, DD-PBE0 and HISS are single points at those structures, at 510 eV. DD-PBE0 has 1/ε∞ = 0.287 of exact exchange, by the film's calculated ε∞, and HISS is a double range-separated hybrid. An even number of electrons was relaxed without spin, and then tested for a lower magnetic state in r²SCAN, but not in the hybrids. \"HSE06, relaxed\" is no single point, but has each structure converged again in HSE06. At each charge DFT relaxed starting structures about the site. Where a first round of those gave a form of the wanted sort, with an even number of electrons, a learned potential proposed more. The lowest form of that sort was taken, which needn't be the lowest in the cell. Where hops were searched, it then settled, step by step, into any lower minimum that it reaches with its charge kept, either over less than 0.2 eV or, if that minimum is no hop away, by a way no higher than its lowest hop. The film wasn't annealed about it. Only the ion Cl⁻ was searched, between the film's atoms or in the place of an O that it pushes out. The first starts lay within about 3.5 Å of the chosen O, and were followed wherever they relaxed to. A formation energy has the Fermi level at the same method's conduction edge, counts Cl from ½Cl₂ at rest, and has Kumagai and Oba's correction for a charge's images. The edges are from a 2×2×2 mesh through Γ. Electrons that spread over more than a quarter of the atoms are the band's, and give no value. Atoms' charges and spins, lengths and harmonic wavenumbers are r²SCAN's, the last with all but the defect's own atoms held. A free energy adds the ideal gases, those atoms' modes and an O₂'s spin states, less the chosen O's three modes for each O of the film that those atoms include or replace, and no other change in the film's vibrations or edges. To see whether the glass itself had relaxed, each of r²SCAN's forms was undone and relaxed, which can miss a gain. A form one hop away wasn't, and may include one. It's the end of a hop that was recorded, and others may end lower. In, Ga and Zn count as bonded to O, F or N within 2.65, 2.35 and 2.5 Å, and to Cl within 0.35 more. Two anions are bonded within 2.1 Å, or 2.3 with Cl. A metal's count of O leaves out an added O₂. Its bond to O is broken or made if it passes that length by 0.15 Å on both sides. Coordinates are in Å from the middle of the defect's anions, or from the O that has most of a lone hole, as are a form's distances to the chosen site and to other forms. The film's change leaves out any atom that is added or taken out, with its bonds.", "film's_making": "The film is modelled by 8 cubic, periodic and stoichiometric cells of 171 atoms, with no surface and no hydrogen of their own. A learned potential cooled each from a melt, at 10 K/ps from 1,900 to 700 K, at no pressure. r²SCAN relaxed the cells to zero pressure, though a cube keeps a shear stress of about 1 GPa, and aged them: it put a vacancy (neutral, and +2) or a proton at each O, or a hydride beside each metal atom, relaxed, undid that and relaxed again, and kept any form that was over 0.04 eV lower with no O–O or metal–metal bond. A wider search can still find lower ones. A sputtered or ALD film isn't made so, and its structure may differ.", "known_errors": "At 30 sites of ten such defects in three compositions, r²SCAN's search was repeated with up to twice the starts and other random shakes. Of their 55 forms, 51 kept their energy within 0.05 eV. The other four differed by 0.3 to 0.5 eV (20 to 35% of r²SCAN's mean gap), two each way, so a search can miss a lower form. In cells four times as large, relaxed again in r²SCAN at the lower cutoff and with no new search, 55 formation energies moved by 0.13 eV, and 39 levels by 0.12 (root mean squares; both about 9% of that gap). Those of charged added O, of two holes and of two trapped electrons moved by up to 0.5. At the same structures, 16 r²SCAN levels differed in VASP by 0.04 eV, and 47 formation energies by 0.08 (root mean squares; 3 and 6% of that gap).", "lab_check": "No energy or level of this defect in an amorphous film was compared with a measurement, so those and their trends with composition are unchecked. In crystals, the enthalpies of making ZnCl₂, GaCl₃ and InCl₃ from their metals' oxides and Cl₂, with O₂ given off, were compared with measured ones, at 298 K and with r²SCAN's harmonic modes. HSE06's were 0.06 eV off for each Cl (a root mean square; 25% of these small enthalpies), within our bar of 0.2 eV, r²SCAN's 28%, DD-PBE0's 24% and HISS's 9%. HSE06's changes between metals were off by 12% of the measured changes, within our bar of 50%. None has dispersion, which would lower these open crystals, so errors may cancel there. HSE06's gap of amorphous InGaZnO₄ is 21% under measured ones, and DD-PBE0's and HISS's are 8 to 9% over.", "cell": {"atoms": "In18 Ga36 Zn18 O99", "side_Å": 12.93, "film's_density_g/cm³": 5.66}, "site": "cell 8, site 113, an O that was chosen at random, apart from its cell's others", "cell's_gap_eV": {"r²SCAN": 1.71, "HSE06": 2.87, "DD-PBE0": 3.94, "HISS": 3.82, "HSE06, relaxed": 2.92}, "calculated_static_permittivity_in_the_correction": 12.2, "charges": [{"charge": "−1", "starting_structures": "45", "it_is": "a chloride ion", "its_anions": [{"atom": "Cl", "its_metals_(and_how_many_O_each_has)": "Zn at 2.27 Å (3 O), Zn at 2.57 Å (3 O)", "Bader_charge_e": -0.68}], "from_the_chosen_site_Å": 3.49, "film's_change": {"furthest_move": "O by 0.88 Å", "move_over_0.5_Å": "7 O, 1 In and 1 Zn", "bonds_broken": "3 In–O, 1 Ga–O and 3 Zn–O", "bonds_made": "2 In–O and 2 Zn–O"}, "its_own_atoms'_wavenumbers_cm⁻¹": [287, 188, 137], "of_which_the_images'_correction_in_r²SCAN_eV": 0.1, "to_add_for_a_free_energy_eV": {"against": "1 bar of Cl₂"}}], "notes": ["At charge −1, this is the form into which it settled while its hops were searched, 0.02 eV under the first search's lowest in r²SCAN."], "note_on_the_runs": "A run of rough relaxations has up to four, with the time of all and the steps of the longest.", "run_times": ["rough r²SCAN relaxations of a search, in our DFT code, 15 runs (171 to 172 atoms): 95 to 1,378 s each on 4 vCPUs (AMD EPYC, Intel Xeon).", "relaxations with a learned potential, and not DFT (172 atoms): 3 s on one shared H100.", "r²SCAN relaxation and single point, in our DFT code, 3 runs (171 to 172 atoms): 171 to 217 s each on 8 vCPUs (AMD EPYC, Intel Xeon).", "single points in HSE06, DD-PBE0, HISS, with the search for lower states, in our DFT code, 2 runs (172 atoms): 46 to 54 s each on one H100.", "HSE06 relaxation and single point, in our DFT code, 2 runs (172 atoms): 28 to 29 s each on one H100.", "r²SCAN force constants by finite differences, in our DFT code, 3 runs (171 to 172 atoms): 161 to 527 s each on 8 vCPUs (AMD EPYC, Intel Xeon).", "the molecule Cl₂ in each method, with its modes, in our DFT code (2 atoms): 184 s on 8 vCPUs (Intel Xeon).", "rough r²SCAN relaxations of a search, in our DFT code (171 atoms): 32 s on 8 vCPUs (AMD EPYC).", "single points in HSE06, DD-PBE0, HISS, with the search for lower states, in our DFT code (171 atoms): 49 s on one H200.", "HSE06 relaxation and single point, in our DFT code (171 atoms): 24 s on one H200.", "single points in r²SCAN, HSE06, DD-PBE0, HISS, with the search for lower states, in our DFT code (171 atoms): 123 s on one H200.", "single points in HSE06, with the search for lower states, in our DFT code (171 atoms): 39 s on one H200."]}